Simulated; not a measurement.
{"material": "amorphous Sb₂₅Ge₁₁Se₆₄", "nominal_atomic_percent": {"Ge": 11.0, "Sb": 25.0, "Se": 64.0}, "how_its_cells_were_made": "A learned potential (a NEP) cooled 6 melts of about 100 atoms (starting temperature 1200 K) at 0.7 K/ps, under 0.3 GPa, and another, PET-MAD, annealed them. VASP, in r²SCAN+rVV10 without spin, then relaxed each glass's atoms and volume at 0 K. The melts were cooled under a load, which was chosen to bring six trial glasses near their measured densities. So fast a quench leaves more disorder than a real glass has, and the composition may really crystallise or unmix.", "cell": "Number 1 of 6. One cell's values scatter about the glass's.", "atoms_in_the_cell": {"Ge": 11, "Sb": 24, "Se": 62}, "structure": {"method": "A learned potential's quench, last relaxed in r²SCAN+rVV10 by our DFT code.", "cubic_cell_side_angstrom": 14.405, "positions_angstrom": {"Ge": [[6.02, 2.2, 6.31], [14.03, 2.43, 6.59], [4.7, 11.78, 2.63], [8.5, 13.87, 5.34], [0.09, 1.35, 10.09], [10.59, 3.74, 2.02], [4.46, 4.66, 13.77], [9.83, 12.08, 7.43], [0.75, 5.77, 6.19], [11.64, 9.56, 1.73], [2.35, 13.22, 1.04]], "Sb": [[13.06, 8.16, 12.0], [0.53, 8.82, 8.31], [10.26, 0.94, 13.93], [2.34, 10.57, 5.0], [7.73, 1.85, 2.83], [8.4, 4.0, 13.56], [9.84, 7.11, 3.5], [2.71, 3.29, 8.86], [6.5, 0.31, 9.52], [4.44, 5.14, 5.52], [2.43, 8.03, 13.6], [0.83, 12.6, 7.62], [1.33, 2.64, 3.27], [5.59, 12.79, 12.63], [3.16, 1.65, 12.69], [13.55, 5.87, 0.98], [11.32, 3.63, 10.95], [8.7, 11.4, 10.41], [7.9, 8.6, 6.76], [4.58, 9.43, 10.59], [9.1, 9.97, 13.9], [14.01, 13.03, 13.25], [5.15, 8.19, 3.69], [10.35, 6.69, 9.38]], "Se": [[8.45, 4.73, 1.75], [0.61, 0.2, 1.56], [3.23, 7.3, 11.24], [10.4, 13.16, 9.45], [2.38, 5.86, 7.92], [6.48, 10.53, 1.59], [2.54, 10.97, 1.96], [13.4, 0.93, 12.18], [4.74, 11.64, 4.96], [1.53, 5.33, 4.0], [7.24, 7.07, 8.84], [4.54, 2.68, 0.58], [9.5, 1.84, 11.51], [0.56, 3.69, 1.0], [9.31, 6.55, 6.07], [0.36, 3.68, 9.99], [10.77, 13.13, 5.53], [0.54, 9.94, 11.36], [3.67, 6.43, 0.76], [13.33, 10.8, 7.74], [2.9, 4.18, 12.06], [4.88, 2.4, 4.31], [13.09, 6.98, 9.67], [10.62, 11.54, 0.91], [4.78, 7.83, 6.2], [10.38, 1.52, 2.79], [5.91, 5.76, 3.42], [13.65, 11.86, 10.95], [10.18, 4.2, 8.69], [5.3, 12.46, 10.08], [7.67, 13.6, 3.16], [7.71, 1.45, 0.09], [6.44, 5.42, 12.71], [10.54, 7.87, 0.49], [2.7, 10.69, 7.68], [1.97, 2.2, 6.58], [13.06, 0.86, 8.18], [2.19, 12.76, 13.1], [7.45, 9.55, 3.51], [4.82, 0.59, 7.59], [0.4, 7.77, 2.29], [11.43, 9.12, 4.03], [14.31, 7.96, 5.95], [5.17, 10.13, 12.99], [5.63, 1.45, 11.7], [13.91, 9.59, 1.0], [4.55, 13.93, 1.64], [11.56, 3.25, 14.29], [7.51, 12.43, 6.96], [10.06, 9.76, 7.92], [7.01, 8.49, 10.7], [8.27, 12.7, 12.71], [0.92, 12.74, 5.02], [11.77, 5.18, 3.49], [10.33, 5.9, 11.92], [0.38, 6.37, 12.96], [10.42, 9.89, 11.65], [2.28, 0.53, 10.07], [8.38, 1.75, 6.03], [6.1, 4.25, 7.44], [13.19, 4.63, 6.85], [13.5, 1.76, 4.38]]}}, "density": {"method": "The volume that VASP's r²SCAN+rVV10 gave after the learned potential's quench.", "known_error": "It was about 4% under the measured density in 32 chalcogenide glasses and films.", "g_per_cm3": 4.79}, "thermal_conductivity": {"method": "Calculated by the harmonic theory of Allen and Feldman, in r²SCAN+rVV10 without spin, by our plane-wave PAW DFT code. That relaxed the cell's atoms again at its volume, to 0.003 eV/Å, and found its force constants by perturbation theory, at 300 eV and Γ. They were interpolated to 4×4×4 wavevectors, with the long-ranged forces of the Born charges. A mode's diffusivity sums its couplings to the others by the heat flux, and we gave that sum's delta function a Gaussian's standard deviation of 0.36 meV, which is four spacings of the lower half of the modes. The modes have Bose–Einstein statistics, and the structure is frozen at every temperature. Anharmonicity, the long free paths of sound waves, any electrons' heat and a film's interfaces are left out.", "known_error": "It usually reads low, and it failed its check on changes. For about 35 chalcogenide glasses and films at room temperature, it gave a median of about 0.75 of the measured value, and 0.6 to 1.15 for eight in ten. Most bulk selenides read about 0.7, as did Ge₂Sb₂Te₅, the best-measured film, while one laboratory's films and two Te-rich glasses mostly read high. It followed the changes among bulk Ge–Ga–Se glasses, but among like tellurides it did worse than assuming none. Other temperatures are unchecked, and many such glasses soften or crystallise below 600 K.", "at_300_k_w_per_m_k": 0.158, "along_x_y_and_z_at_300_k_w_per_m_k": [0.129, 0.169, 0.177], "by_temperature_w_per_m_k": {"100 K": 0.143, "150 K": 0.152, "200 K": 0.156, "250 K": 0.157, "300 K": 0.158, "400 K": 0.159, "500 K": 0.16, "600 K": 0.16}}, "dielectric_response": {"method": "Perturbation theory in r²SCAN+rVV10 by our DFT code, on one shifted k-point, with the ions' part from the harmonic modes at Γ. One soft mode can dominate that part in a cell.", "known_error": "These weren't checked against measurements, and defect levels in a quenched cell's gap can inflate them. In 99 chalcogenide cells the electronic constant was a median 6% above that of a method in VASP, and the static one 9%.", "electronic_dielectric_constant": 8.77, "static_dielectric_constant": 24.7, "mean_born_charges_e": {"Ge": 2.52, "Sb": 3.1, "Se": -1.65}}, "run_times": ["r²SCAN+rVV10 relaxation, perturbation theory with a field and Allen–Feldman sums in our DFT code (97 atoms): 988 s on 16 vCPUs (AMD EPYC)."]}